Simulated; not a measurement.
{"formula": "V2WS6", "space_group": "C2/m", "property": "relaxed structure and formation energy", "method": {"name": "r²SCAN+rVV10", "program": "dft", "known_error": "On layered crystals in our tests, it missed measured formation enthalpies by 0.08 eV per atom and volumes by 1.9% on average. Its competing phases and elements may have used any of our builds. Put on one zero, their energies agreed within 0.13 meV per atom in nine of ten, but about one magnetic run in fifty ended in another state."}, "notes": ["A learned potential took the relaxation's first steps, and DFT finished it. No distortion of lower symmetry was looked for, except any that an order of spins or orbitals brings, so the crystal may be unstable against one.", "The values with spin–orbit coupling rest on a further run, with no atom moved and the spins started along c. All the others leave it out.", "The hull is built from a list of measured and predicted phases of these elements, in the same method. Most of those were relaxed by a learned potential and then loosely by DFT, which in a few left the potential's cell as it was.", "In our tests the cohesive energies of 22 transition metals missed by 0.4 eV per atom on average, and a compound carries its elements' errors in proportion.", "A label such as S1 counts that element's sites, in the structure's order.", "The formation energy is relative to bcc V, bcc W and orthorhombic S₈.", "Our list of phases has no other structure of this formula, so none was compared.", "Without a U, r²SCAN+rVV10 can turn an insulating sulfide or selenide with moments into a metal, as r²SCAN did GaV₄S₈ in our tests, though most such metals had no gap in HSE06 either.", "r²SCAN+rVV10 can give a metal moments that are too large, or that the real one lacks, and can choose the wrong order."], "caution": "Some of these results are doubtful; see the notes after them.", "structure": {"cell": {"a": 15.249, "b": 3.202, "c": 7.059, "beta": 110.01}, "sites": [["V", "4i", 0.3432, 0, 0.6894], ["W", "2a", 0, 0, 0], ["S", "4i", 0.1673, 0, 0.0799], ["S", "4i", 0.1734, 0, 0.5682], ["S", "4i", 0.5013, 0, 0.7452]], "relaxed_in": "r²SCAN+rVV10", "before_relaxation": {"source": "a calculated one from the Alexandria database", "space_group": "C2/m", "cell": {"a": 15.996, "b": 3.186, "c": 7.496, "beta": 115.05}, "sites": [["V", "4i", 0.3453, 0, 0.6932], ["W", "2a", 0, 0, 0], ["S", "4i", 0.1655, 0, 0.0902], ["S", "4i", 0.1762, 0, 0.5571], ["S", "4i", 0.4983, 0, 0.7529]]}}, "values": {"formation_energy_eV_per_atom": -0.898, "energy_above_hull_meV_per_atom": 117, "cohesive_energy_eV_per_atom": 4.98, "band_gap_eV": 0.0, "states_at_fermi_level_per_eV_per_atom": 0.23, "unenhanced_sommerfeld_coefficient_mJ_per_K2_per_mol_of_atoms": 0.55, "density_g_per_cm3": 4.9, "volume_Å3_per_atom": 18.0, "magnetic_order": "antiferromagnetic", "kind_of_order_is_decided_in_this_method": true, "net_moment_μB_per_formula_unit": 0.0, "formation_energy_with_spin_orbit_eV_per_atom": -0.891, "band_gap_with_spin_orbit_eV": 0.0, "states_at_fermi_level_with_spin_orbit_per_eV_per_atom": 0.24, "dimensions_of_bonding": 2, "is_polar": false, "nearest_neighbours_Å": {"V–S": 2.31, "W–S": 2.41}, "neighbours": {"V": "6 S at 2.31 to 2.43 Å and 2 W at 3.08 Å [VS₆ octahedron, angles 85 to 101°]", "W": "6 S (4 at 2.41 and 2 at 2.42 Å), 4 V at 3.08 Å and 2 W at 3.20 Å [WS₆ octahedron, angles 83 to 97°]", "S1": "2 V at 2.33 Å and 1 W at 2.42 Å", "S2": "3 V (2 at 2.37 and 1 at 2.43 Å)", "S3": "1 V at 2.31 Å and 2 W at 2.41 Å"}, "shortest_distances_of_other_pairs_Å": {"V–V": 3.2}, "lowest_mixture_of_other_formulas": [{"formula": "V5S8", "space_group": "C2/m", "share_of_atoms": 0.481, "formation_energy_eV_per_atom": -1.218, "structure_is_from": "the Materials Project"}, {"formula": "WS2", "space_group": "P6_3/mmc", "share_of_atoms": 0.333, "formation_energy_eV_per_atom": -0.916, "structure_is_from": "the Materials Project"}, {"formula": "VS4", "space_group": "C2/c", "share_of_atoms": 0.185, "formation_energy_eV_per_atom": -0.661, "structure_is_from": "the Materials Project"}], "energy_above_that_mixture_meV_per_atom": 117}, "notes_on_the_results": {"notes": ["The states at the Fermi level are averaged over about 0.1 eV. Its bands overlap so little that this average may be what gives it most of them, so they and the Sommerfeld coefficient are only rough.", "Through its 6 S, V shares edges with 4 V and 2 W. Through its 6 S, W shares edges with 4 V and 2 W.", "The strongest bonds, judged by their lengths, form layers, and the shortest contact between those is S–S at 3.45 Å.", "It has no gap, as the valence and conduction bands overlap, by at least 0.10 eV.", "With spin–orbit coupling it has no gap, as the valence and conduction bands overlap by at least 0.08 eV. Without it there is none, as they overlap by at least 0.10 eV. The two overlaps come from different k-points, so a change in them needn't all be the coupling's."]}, "run_times": {"relaxation_and_ground_state": ["The learned potential PET-OMat, first guess at the structure, which DFT may not use (9 atoms): 11 s on 4 vCPUs (Intel Xeon).", "r²SCAN+rVV10 single point, 2 runs (9 atoms): 12 s (192 k-points, light settings) and 18 s (60 k-points, spin-polarised) on 4 vCPUs (Intel Xeon).", "r²SCAN+rVV10 single point, 15 runs (spin-polarised, light settings): from 5 s (9 atoms, 270 k-points) to 21 s (18 atoms, 96 k-points) on 16 vCPUs, summing to 2.7 min.", "r²SCAN+rVV10 relaxation, 8 runs (spin-polarised): from 21 s (9 atoms, 225 k-points, 9 steps) to 61 s (18 atoms, 324 k-points, 6 steps) on 16 vCPUs, summing to 4.5 min.", "r²SCAN+rVV10 single point, 5 runs (18 atoms, 96 k-points, spin-polarised, light settings): 27 to 37 s each on 16 vCPUs, summing to 2.9 min.", "r²SCAN+rVV10 single point with band energies, 3 runs (18 atoms, 324 k-points, spin-polarised): from 33 s (bands at 43 k-points) to 36 s (bands at 180 k-points) on 16 vCPUs (AMD EPYC), summing to 1.7 min.", "r²SCAN+rVV10 single point with density of states (18 atoms, 60 k-points, 480-point k-mesh for the density of states, spin-polarised): 30 s on 16 vCPUs (AMD EPYC).", "r²SCAN+rVV10+SOC single point with density of states (18 atoms, 60 k-points, 480-point k-mesh for the density of states): 7.1 min on 16 vCPUs (AMD EPYC).", "r²SCAN+rVV10+SOC single point with band energies (18 atoms, 60 k-points, bands at 13 k-points): 45 s on 16 vCPUs (AMD EPYC).", "Together these used 5.4 vCPU-hours."]}}